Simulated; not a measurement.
{"step": "AlFI3* → AlFI2* + I*", "face": "γ-TiAl(110)", "about": "Part of a network of reactions for the thermal atomic layer deposition of TiAl on itself. The slab was cut from the crystal at rev-vdW-DF2's lattice (a = 2.808, c = 4.064 Å), and is 8.4 Å thick, with its lowest 57% of atoms held and Al outermost. Its indices are those of the usual four-atom cell, whose a is √2 times that one. In rev-vdW-DF2 it had the lowest surface energy, by only 1 to 3%, of 8 endings of 5 low-index faces that aren't polar, each in its smallest cell, at chemical potentials midway between those of the film's equilibria with its two neighbouring solids. In rev-vdW-DF2's tests of this slab with Cl, CO and an adatom, a finer k-mesh than the energies' moved an energy of adsorption by up to 0.02 eV (1.3%), a wider cell (where the site was the same) by 0.02 eV (1.4%), and more held layers by 0.09 eV (6.0%), where the percentages are of those energies' mean size. The film is taken to be this form of the crystal, though it may grow in another, or be amorphous. The clean slab has no moment in rev-vdW-DF2, but r²SCAN+rVV10 has a magnetic state that is 5 meV an atom lower, which isn't used.", "method": "Plane-wave PAW DFT in our DFT code. rev-vdW-DF2 made the structures and vibrations, from starts that learned potentials proposed, and r²SCAN+rVV10, optB88-vdW and RPBE are single points on those structures. optB88-vdW is close kin to rev-vdW-DF2, so their agreement shows little, and RPBE has no dispersion, so it binds large fragments too weakly. A star marks what is adsorbed. Each fragment is alone in its cell on a clean face, where a film that grows is crowded and rough. Energies are electronic, with no zero-point energy unless they say so. The slab is Al48Ti36, with its lowest 48 atoms held, in a cell of 1.37 nm² by 27.5 Å, with a dipole correction. Its k-mesh is 2×2 shifted for structures and 3×3 for energies, which are extrapolated from a Gaussian smearing of 0.2 eV. Each energy had a search for lower electronic states. rev-vdW-DF2's also tested for a magnet, and the other methods have spin only where it found one. Wavenumbers are with the slab held still, so by the reduced mass the stretch of a bond to one of its atoms is too low, by up to about half where that atom is much the lighter. Reactants and products are each at their lowest found, and apart, from runs that aren't among those timed here. Atoms count as bonded within 1.22 times the sum of their covalent radii plus 0.1 Å, and hollows of different stacking aren't told apart.", "search": "The learned potential PET-MAD began 18 scans and 40 guesses with the bonds half made, and refined the lowest, which it also tried at 24 other places. Another learned potential climbed from 32 copies of the lowest tops. DFT tried 3 of the lowest paths, and a lower one may exist. Moves between sites and conformers are taken to be faster than the step. One calculator jumped between all these structures, which is the likely cause of any warning on its trajectory's energy.", "known_errors": ["Against 15 barriers of small molecules on Ru, Rh, Ir and NiAl, derived from measurements (three are those of functionals that match molecular beams, one of them RPBE), the mean absolute error was 0.41 eV (46% of the mean size) in rev-vdW-DF2, 0.50 (55%) in r²SCAN+rVV10, 0.35 (39%) in optB88-vdW and 0.16 (18%) in RPBE. On average rev-vdW-DF2 put the 7 from the gas 0.56 eV (77%) too low, the 5 splittings on the surface 0.29 eV (31%) too low and the 3 recombinations 0.28 eV (22%) too high. In rev-vdW-DF2, 29 differences between them of over 0.2 eV (0.87 on average) were 58% off, and 86% had the right sign. So rev-vdW-DF2 missed our pass mark (0.2 eV and 25%, with differences under 50% off and 85% right in sign). RPBE met it. Trends between faces are barely tested. No measured case had a halogen, a precursor or a large ligand, or was on Mo or a silicide.", "In all 26 whole reactions that were checked against tabulated enthalpies (of metal halides, carbonyls and RuO₄), all four methods put the way from the gaseous precursor to the film too far uphill, by a mean 1.6 to 1.9 eV a molecule (47% to 57% of the mean size). Their spread doesn't show this error, and how it's shared among the steps is unknown.", "A random 162 steps were searched again on PET-MAD alone, about three times as hard and from another seed. In rev-vdW-DF2 its top was over 0.1 eV lower (about 14% of a typical barrier) in 24, and that much higher in 11. Only 10 of the lower ones were converged saddles that lead to the products, and those were at most 0.5 eV lower.", "As a test of the program alone, VASP made r²SCAN+rVV10 single points on the same structures for 1099 steps of smaller fragments without spin. Its barriers differed from our DFT code's by a mean 0.004 eV (0.6% of their mean size), and by at most 0.03."], "outcome": "The top is a saddle that was converged on DFT's forces, with a negative curvature along its mode. DFT relaxations from its two sides gave the structures before and after it. Those could stop at 0.05 eV/Å, so either may be a shelf and no true minimum.", "top_above_the_reactants_eV": {"rev-vdW-DF2": 0.47, "r²SCAN+rVV10": 0.51, "optB88-vdW": 0.5, "RPBE": 0.6, "range": "0.13 eV, 25% of their mean size (0.04 eV without RPBE)"}, "reaction_energy_eV": {"rev-vdW-DF2": -0.67, "r²SCAN+rVV10": -0.71, "optB88-vdW": -0.55, "RPBE": -0.48, "range": "0.23 eV, 38% of their mean size (0.16 eV without RPBE)", "signs": "agree"}, "rates": {"about": "By transition-state theory, at kT/h over the highest in free energy of the top and the two sides, with no tunnelling, diffusion or count of equivalent paths. Where two fragments meet, a constant is per site, and is to be multiplied by both coverages. The adsorbate's atoms vibrate harmonically on a rigid slab, with imaginary modes and those under 50 cm⁻¹ raised to that, which understates the entropy of what is loosely bound.", "°C": [200, 300, 400], "forward": {"rev-vdW-DF2_zero_point_change_to_the_top_eV": -0.01, "rev-vdW-DF2_prefactor_over_the_top_at_300_°C_per_s": "2.2e+12", "log10_rate_constant_per_s": {"rev-vdW-DF2": [7.5, 8.4, 9.0], "r²SCAN+rVV10": [7.1, 8.0, 8.7], "optB88-vdW": [7.1, 8.0, 8.7], "RPBE": [6.1, 7.2, 8.0], "range": [1.4, 1.2, 1.0], "range_without_RPBE": [0.4, 0.4, 0.3]}}, "backward": {"rev-vdW-DF2_zero_point_change_to_the_top_eV": 0.0, "rev-vdW-DF2_prefactor_over_the_top_at_300_°C_per_s": "2.4e+12", "log10_rate_constant_per_s": {"rev-vdW-DF2": [0.3, 2.4, 3.9], "r²SCAN+rVV10": [-0.6, 1.7, 3.3], "optB88-vdW": [1.2, 3.2, 4.5], "RPBE": [0.9, 2.9, 4.3], "range": [1.8, 1.5, 1.2], "range_without_RPBE": [1.8, 1.5, 1.2]}}}, "in_rev-vdW-DF2": {"apart": {"AlFI3*": "F to 1 Al; I to 1 Al (×2)", "AlFI2*": "Al to 4 Al and 1 Ti; F to 1 Al; I to 1 Al (×2)", "I*": "I to 2 Al"}, "along_the_path": {"before": {"eV_against_the_top_on_the_structures_mesh": -0.46, "parting_Al1–I5_Å": 2.58, "bonded": "F to 1 Al; I to 1 Al (×2)"}, "top": {"eV_against_the_top_on_the_structures_mesh": 0.0, "parting_Al1–I5_Å": 2.72, "bonded": "F to 1 Al; I to 1 Al (×2)"}, "after": {"eV_against_the_top_on_the_structures_mesh": -1.14, "parting_Al1–I5_Å": 4.14, "bonded": "Al to 4 Al and 1 Ti; F to 1 Al; I to 1 Al (×2); I to 2 Al"}}, "at_the_top": {"bonds_to_the_slab_Å": {"F2–Al(s)": [1.86], "I4–Al(s)": [2.99], "I5–Al(s)": [2.79]}, "own_bonds_Å": {"Al1–F2": 1.81, "Al1–I3": 2.52, "Al1–I4": 2.62, "Al1–I5": 2.72}, "bader_charge_e": -1.03, "bader_charges_e": {"Al1": 2.07, "F2": -1.0, "I3": -0.69, "I4": -0.7, "I5": -0.71}, "work_function_eV": {"clean": 4.29, "with_it": 4.83}, "largest_move_of_a_slab_atom_Å": 0.13, "wavenumbers_cm-1": "58i 16 20 28 38 56 62 72 97 134 183 207 342 355 497", "structure_Å": "Al1 0.00 0.00 2.69; F2 1.28 -1.01 1.90; I3 -0.63 -1.72 4.43; I4 1.71 1.94 3.11; I5 -2.25 1.52 2.89; Al(s) 1.73 -0.98 0.09; Al(s) 1.71 1.88 0.12; Al(s) -2.32 1.85 0.12"}}, "run_times": ["a search for a fragment's poses with the learned potential PET-MAD (89 atoms): 517 s on 16 vCPUs (AMD EPYC).", "a search for a step's saddles with the learned potential PET-MAD (89 atoms): 1,996 s on 16 vCPUs (AMD EPYC).", "rev-vdW-DF2 search for a saddle and its ends in our DFT code, with the learned potential PET-MAD choosing the steps, 2 runs (89 atoms): 519 to 608 s each on 16 vCPUs (AMD EPYC).", "rev-vdW-DF2 relaxation of a slab in our DFT code (84 atoms): 24 s on 16 vCPUs (AMD EPYC).", "rev-vdW-DF2 single point on a slab in our DFT code, with a search for lower electronic states, 3 runs (84 to 89 atoms): 22 to 352 s each on 16 vCPUs (AMD EPYC).", "r²SCAN+rVV10 single point on a slab in our DFT code, with a search for lower electronic states, 2 runs (84 to 89 atoms): 122 to 152 s each on 16 vCPUs (AMD EPYC).", "optB88-vdW single point on a slab in our DFT code, with a search for lower electronic states, 2 runs (84 to 89 atoms): 37 to 49 s each on 16 vCPUs (AMD EPYC).", "RPBE single point on a slab in our DFT code, with a search for lower electronic states, 2 runs (84 to 89 atoms): 27 to 48 s each on 16 vCPUs (AMD EPYC).", "searches for saddles and their ends with a learned potential, and not DFT (89 atoms): 59 s on one shared H100.", "rev-vdW-DF2 force constants of an adsorbate by finite differences in our DFT code (89 atoms): 599 s on 16 vCPUs (Intel Xeon)."]}